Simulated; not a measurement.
{"title": "A matched pair for the selective deposition of HfO₂: Hf(OiPr)₄, with SiMe₂(NMe₂)₂ as the inhibitor, on Cu(111) and on HfO₂", "precursor": "Hf(OiPr)₄ [tetraisopropoxohafnium]", "inhibitor": "SiMe₂(NMe₂)₂ [bis(dimethylamino)dimethylsilane]", "co-reactant": "H₂O [water]", "series": ["Selective deposition: each precursor, after SiMe₂(NMe₂)₂ [bis(dimethylamino)dimethylsilane], on two surfaces. The first is bare Cu(111), and the second is amorphous HfO₂ with 6.7 OH per nm²", "Selective deposition: Hf(OiPr)₄ [tetraisopropoxohafnium], after each inhibitor, on two surfaces. The first is bare Cu(111), and the second is amorphous HfO₂ with 6.7 OH per nm²"], "method": "Plane-wave PAW DFT, on periodic slabs. Learned potentials quenched any glass and proposed the poses and paths, and r²SCAN+rVV10 refined the lowest, so it gives the structures, bond lengths and charges. The other functionals' energies are single points on those structures, with hybrids only where the slab has a gap. A lower pose or path may exist, and only a few sorts of first reaction were searched. On a layer those were up to three sorts at what is left of the surface, and one attack on the inhibitor.", "known_errors": "Such calculations failed our test of whether they predict a measured selectivity. A kinetic rule, which we fixed beforehand, turned their energies into a call of growth on one surface, on the other, or with no selectivity. It was right for 22 of 50 published cases (44%), where always saying “no selectivity” is right for 25. Of the 25 selective cases it got 6 and had 3 backwards, and it called 9 of the other 25 selective. Where all the functionals agreed it was right for 19 of 38. On 24 further cases it got 11, as does that same guess. This tests the slabs, the energies and that rule together, and says nothing of any one energy's accuracy. The simpler comparisons of rates that are given here weren't tested themselves, and neither they nor the methods' agreement should be read as a forecast of whether or where a film grows. Each surface is one small, ideal patch, which is taken to stay as it is. A rate is that of the most reactive site that was found, however scarce, so a face with few such sites can seem as reactive as one with many. Steps, grain boundaries, dirt, later reactions, the precursor's decomposition in the gas and the growth of nuclei are left out, so a ratio of first steps' rates isn't a film's selectivity. This method's transition states missed our check against measurements: r²SCAN+rVV10 put 18 of 19, mostly of small molecules on silicon and metals, lower against the gas than experiments do, and was off by 0.38 eV on average (76% of their mean size, or 3.7 decades in a rate at 250 °C), and rev-vdW-DF2 by 0.30 eV (59%). A second check judged r²SCAN+rVV10's mean errors by pass marks that we fixed beforehand. Its measurements are mostly of small molecules, and its desorptions mostly of weakly bound ones, near 200 K. The 55 free-energy barriers to desorption from metals were 22% off, mostly too high, which passes, but is no better than guessing one value for all (rev-vdW-DF2 was 30% off, mostly too low, and misses). Without Au and Ag r²SCAN+rVV10's error is 32%, which would miss. The 31 on bare oxides and graphite were 18% off, which passes (rev-vdW-DF2 was 29% off, and misses). The 20 prefactors of desorption were 1.5 decades off, mostly too high, which only just passes, but is no better than guessing one value for all. The 16 free-energy barriers to a first reaction on metals were 26% off, mostly too low, which misses (rev-vdW-DF2 was 26% off, mostly too low, and misses). The 14 free-energy barriers to a layer's decomposition on metals were 51% off, mostly too high, which misses, and is no better than guessing one value for all (rev-vdW-DF2 was 50% off, and misses). The worst was four times too high, in a perfect layer that left its fragments no free site, and 3 more layers gave no value. The 10 chances that a precursor reacts at a collision were 4.2 decades off, too high in 8, which misses, and is no better than guessing one value for all (rev-vdW-DF2 was 4.0 decades off, too high in 8, and misses). About half of those references are our estimates from the dose that saturates a face, whereas the calculation is for its best site. The 12 chances that H₂ or CH₄ reacts at a collision with a metal were 1.6 decades off, too high in 12, which passes (rev-vdW-DF2 was 1.0 decades off, too high in 10, and passes). The 43 full layers' densities were 27% off, which misses. On metals the outcome was right for 42 of 43 molecules that react on heating, and 18 of 27 that leave whole, which misses. Another 5 of its slowest cases hadn't ended. No rate was checked for a precursor of Mo, Ru or Hf, on a native oxide, or for any precursor on a layer.", "definitions": "Energies are electronic ones, in eV, with no zero-point term. A binding energy, a top and a reaction energy count from the surface and the molecule apart, and are negative where they lie lower. A reaction's top is its highest saddle, or what stands in for one, and its products may lie higher still. Its barrier is that top above the whole molecule's bound state, as it's given. No barrier was searched between that state and the gas or a path's start, so the desorption barrier is taken as the binding's size. A reaction's values are those of the site where its path was followed, and its product may lie lower at another. A table of the fastest reaction's rates takes each method's own fastest at each temperature. But on a layer each reaction's way in from the gas was followed too, and gives the top where it's the harder step. A layer's loss counts from the intact layer, with any co-reactant apart. It's that of one of the better-held molecules, so a weaker one may go sooner, and the last ones later. A method that has no value for it is given r²SCAN+rVV10's in the fates. Those and the uptakes are a freshly dosed layer's, before any co-reactant. A star marks what is bound to the surface, and ·H a molecule or ligand that has taken up a hydrogen.", "rates": {"about": "Rates are by transition-state theory, from each named method's energies on r²SCAN+rVV10's structures, with a value for each temperature. The spread is the range of the methods' logarithms. rev-vdW-DF2 and optB88-vdW are close kin, so their agreement shows little. Gases are ideal, with their translation, rigid rotation, symmetry number and spin. Calculated vibrations are r²SCAN+rVV10's harmonic ones, of the whole molecule and of the surface's light atoms that it engages. A small imaginary one counts as real, and any under 50 cm⁻¹ is raised to that. Estimated vibrations come from a rule of ours, which turns a gas's rigid motions into soft vibrations and is fitted to calculated ones, so their prefactors are only typical ones. On 919 calculated states, most of them outside that fit, it misses the free energy's thermal part by 12% on average (about 13-fold in a rate at 280 °C), and by far more with bulky ligands, so it's shifted to match a like calculated state where there is one. For a bulky precursor that is bonded or reacting on an insulator's layer, that shift instead comes from fits of ours to how tightly its structure is held, made on about 4,000 calculated states. With each face left out in turn, they miss those states' thermal part by 5% on average (about threefold in a rate at 250 °C). They're less sure in the most crowded states, and at a top that is no saddle. Every site is taken to cover 0.2 nm², to match the calculated one, to ignore its neighbours and to trap each molecule that strikes it while it's empty. Desorption follows from that by detailed balance. “At once” marks a constant over kT/h, about 10¹³ s⁻¹, where this theory fails and no spread is given. A reaction's rate is how fast an unreacted site is converted for good, if that were its only reaction. A product can fall back until its by-product leaves, or until a further step uses it up, which is assumed to take a second. Only the time that a site spends unreacted is counted, so a rate can exceed that step's. A layer's group that leaves as a molecule counts as lost only once it's in the gas. An H atom that splits off an arriving molecule on a metal is assumed not to return. The rate includes the wait for a molecule, so it can't exceed the collisions, and methods that all reach that limit may still differ on the barrier. Tunnelling, other conformers and a weakly bound molecule's free gliding are left out, so the spread isn't the whole error. These are single steps on an ideal face, and not rates of growth.", "celsius": [150, 250, 350], "pressures_Pa": {"precursor": 10, "inhibitor": 100, "co-reactant": 100}}, "surfaces": {"Cu(111)": {"is": "bare Cu(111)", "work_function_eV": {"r²SCAN+rVV10": 4.94}}, "HfO₂": {"is": "amorphous HfO₂ with 6.7 OH per nm²", "note": "This is one patch of 1.2 nm² of one glass, whose sites differ from each other and from other patches'.", "slab's_band_edges_from_the_vacuum_eV": {"r²SCAN+rVV10": {"highest_filled": -5.68, "lowest_empty": -1.39}, "HSE06-D3(BJ)": {"highest_filled": -6.37, "lowest_empty": -1.07}}}}, "precursor_on_the_clean_surfaces": {"Cu(111)": {"cell": "1.48 nm², 108 atoms before the gas, 3×3 k-points and 540 eV", "whole_molecule": {"held_by": "2 bonds between its O and the face's Cu and 3 bonds between its Hf and the face's Cu", "shortest_distances_Å": {"its O to the face's Cu": 2.12, "its Hf to the face's Cu": 3.16}, "its_most_stretched_bond": "Hf–O, by 4%", "bader_charge_of_the_bound_molecule_e": -0.06, "binding_energy_eV": {"r²SCAN+rVV10": -1.99, "rev-vdW-DF2": -1.39, "optB88-vdW": -1.7, "spread": "0.60 eV (30%)"}, "vibrations": "calculated", "desorption": {"log10_prefactor_per_second_at_250_C": 19.8, "log10_rate_constant_per_second": {"r²SCAN+rVV10": [-3.6, 0.9, 3.9], "rev-vdW-DF2": [3.6, 6.7, 8.8], "optB88-vdW": [-0.1, 3.7, 6.2], "spread": [7.2, 5.8, 4.9]}}}, "fastest_reaction_by_r²SCAN+rVV10_at_250_C": {"equation": "Hf(OiPr)₄ → C₁₂H₂₇HfO₄* + H*, by C–H scission", "doubts": ["Some of these results are doubtful; see the notes after them."], "sort": "scission of one of its C–H bonds", "lengths_at_its_top_Å": {"C–H, parting": 1.74}, "bader_charge_of_the_gas's_atoms_at_its_end_e": 0.19, "reaction_energy_eV": {"r²SCAN+rVV10": -1.32, "rev-vdW-DF2": -0.68, "optB88-vdW": -0.97, "spread": "0.64 eV (48%)"}, "vibrations": "calculated", "log10_prefactor_per_second_at_250_C": 12.4, "notes_on_the_results": {"doubts": ["By r²SCAN+rVV10 at 250 °C its H could return within a second, so its rate holds only if that H is carried off."]}}, "other_reactions": [{"equation": "Hf(OiPr)₄ → Hf(OiPr)₃* + OiPr*", "r²SCAN+rVV10": {"reaction_energy_eV": -1.75}, "notes_on_the_results": {"doubts": ["At 250 °C its product mostly falls back."]}}]}, "HfO₂": {"cell": "2.39 nm², 210 atoms before the gas, 1×1 k-points and 540 eV", "whole_molecule": {"held_by": "2 bonds between its Hf and the face's O, 1 bond between its O and the face's Hf and 2 hydrogen bonds between its O and the face's H", "shortest_distances_Å": {"its Hf to the face's O": 2.16, "its O to the face's Hf": 2.18, "its O to the face's H": 1.6}, "its_most_stretched_bond": "Hf–O, by 11%", "bader_charge_of_the_bound_molecule_e": 0.02, "binding_energy_eV": {"r²SCAN+rVV10": -3.46, "rev-vdW-DF2": -2.86, "optB88-vdW": -3.36, "HSE06-D3(BJ)": -3.51, "ωB97M-V": -3.6, "spread": "0.74 eV (21%)"}, "vibrations": "calculated", "desorption": {"log10_prefactor_per_second_at_250_C": 23.5, "log10_rate_constant_per_second": {"r²SCAN+rVV10": [-17.0, -9.3, -4.0], "rev-vdW-DF2": [-9.9, -3.5, 0.8], "optB88-vdW": [-15.8, -8.3, -3.2], "HSE06-D3(BJ)": [-17.6, -9.7, -4.4], "ωB97M-V": [-18.7, -10.6, -5.2], "spread": [8.8, 7.1, 6.0]}}}, "fastest_reaction_by_r²SCAN+rVV10_at_250_C": {"equation": "O–H* + Hf(OiPr)₄ → O–Hf(OiPr)₃* + iPrOH", "sort": "exchange of its OiPr with the face's O–H", "lengths_at_its_top_Å": {"O–H, parting": 1.26, "H–O, forming": 1.17, "Hf–O, forming": 2.12}, "reaction_energy_with_the_by_product_in_the_gas_eV": {"r²SCAN+rVV10": -1.94, "rev-vdW-DF2": -1.5, "optB88-vdW": -1.84, "HSE06-D3(BJ)": -2.01, "ωB97M-V": -2.01, "spread": "0.51 eV (26%)"}, "the_same_with_the_product_settled_to_a_lower_form_which_the_rates_do_not_use_eV": {"r²SCAN+rVV10": -2.05, "rev-vdW-DF2": -1.64, "optB88-vdW": -1.95, "HSE06-D3(BJ)": -2.12, "ωB97M-V": -2.12, "spread": "0.48 eV (23%)"}, "desorption_barrier_of_the_by_product_eV": {"r²SCAN+rVV10": 0.87, "rev-vdW-DF2": 0.74, "optB88-vdW": 0.89, "HSE06-D3(BJ)": 0.81, "ωB97M-V": 0.94, "spread": "0.20 eV (23%)"}, "vibrations": "calculated", "log10_prefactor_per_second_at_250_C": 12.7}, "other_reactions": [{"equation": "Hf(OiPr)₄ → Hf(OiPr)₃* + OiPr*", "doubts": ["Some of these results are doubtful; see the notes after them."], "r²SCAN+rVV10": {"reaction_energy_eV": -2.81}, "notes_on_the_results": {"doubts": ["At 250 °C its product mostly falls back.", "Its saddle is very loose, or another motion's."]}}]}}, "inhibitor_on_the_clean_surfaces": {"Cu(111)": {"cell": "0.88 nm², 64 atoms before the gas, 4×4 k-points and 510 eV", "whole_molecule": {"held_by": "no bond or hydrogen bond, going by distances", "shortest_distances_Å": {"its N to the face's Cu": 2.35}, "its_most_stretched_bond": "Si–N, by 3%", "bader_charge_of_the_bound_molecule_e": 0.01, "binding_energy_eV": {"r²SCAN+rVV10": -1.16, "rev-vdW-DF2": -0.77, "optB88-vdW": -0.94, "spread": "0.39 eV (34%)"}, "vibrations": "calculated", "desorption": {"log10_prefactor_per_second_at_250_C": 19.7, "log10_rate_constant_per_second": {"r²SCAN+rVV10": [6.9, 9.4, 11.0], "rev-vdW-DF2": [11.5, "at once", "at once"], "optB88-vdW": [9.5, 11.5, 12.8], "spread": [4.6, null, null]}}}, "fastest_reaction_by_r²SCAN+rVV10_at_250_C": {"equation": "SiMe₂(NMe₂)₂ → C₆H₁₇N₂Si* + H*, by C–H scission", "doubts": ["Some of these results are doubtful; see the notes after them."], "sort": "scission of one of its C–H bonds", "lengths_at_its_top_Å": {"C–H, parting": 1.96}, "bader_charge_of_the_gas's_atoms_at_its_end_e": -0.38, "reaction_energy_eV": {"r²SCAN+rVV10": -0.47, "rev-vdW-DF2": -0.07, "optB88-vdW": -0.18, "spread": "0.40 eV (85%)"}, "vibrations": "calculated", "log10_prefactor_per_second_at_250_C": 14.9, "notes_on_the_results": {"doubts": ["By r²SCAN+rVV10 at 250 °C its H could return within a second, so its rate holds only if that H is carried off.", "Its reaction energy is that of a lower form of the product, to which no way was calculated."]}}, "other_reactions": [{"equation": "SiMe₂(NMe₂)₂ → SiMe₂(NMe₂)* + NMe₂*", "doubts": ["Some of these results are doubtful; see the notes after them."], "r²SCAN+rVV10": {"reaction_energy_eV": -0.65}, "notes_on_the_results": {"doubts": ["At 250 °C its product mostly falls back.", "Another proposed path, which might be lower, came to nothing in DFT.", "On its path the molecule comes near its periodic image, so the values include that contact.", "Its reaction energy is that of a lower form of the product, to which no way was calculated."]}}]}, "HfO₂": {"cell": "1.19 nm², 105 atoms before the gas, 1×1 k-points and 540 eV", "whole_molecule": {"held_by": "1 bond between its N and the face's Hf", "shortest_distances_Å": {"its N to the face's Hf": 2.64}, "its_most_stretched_bond": "Si–N, by 5%", "bader_charge_of_the_bound_molecule_e": 0.03, "binding_energy_eV": {"r²SCAN+rVV10": -1.23, "rev-vdW-DF2": -0.95, "optB88-vdW": -1.27, "HSE06-D3(BJ)": -1.35, "ωB97M-V": -1.39, "spread": "0.44 eV (36%)"}, "vibrations": "calculated", "desorption": {"log10_prefactor_per_second_at_250_C": 19.9, "log10_rate_constant_per_second": {"r²SCAN+rVV10": [6.8, 9.3, 11.0], "rev-vdW-DF2": [10.1, 12.0, "at once"], "optB88-vdW": [6.4, 9.0, 10.7], "HSE06-D3(BJ)": [5.3, 8.1, 10.0], "ωB97M-V": [5.0, 7.8, 9.7], "spread": [5.1, 4.2, null]}}}, "fastest_reaction_by_r²SCAN+rVV10_at_250_C": {"equation": "O–H* + SiMe₂(NMe₂)₂ → O–SiMe₂(NMe₂)* + HNMe₂", "sort": "exchange of its NMe₂ with the face's O–H", "lengths_at_its_top_Å": {"O–H, parting": 1.02, "H–N, forming": 1.61, "Si–O, forming": 2.42}, "reaction_energy_with_the_by_product_in_the_gas_eV": {"r²SCAN+rVV10": -1.39, "rev-vdW-DF2": -1.27, "optB88-vdW": -1.4, "HSE06-D3(BJ)": -1.47, "ωB97M-V": -1.35, "spread": "0.20 eV (14%)"}, "desorption_barrier_of_the_by_product_eV": {"r²SCAN+rVV10": 0.76, "rev-vdW-DF2": 0.74, "optB88-vdW": 0.87, "HSE06-D3(BJ)": 0.85, "ωB97M-V": 0.75, "spread": "0.13 eV (17%)"}, "vibrations": "calculated", "log10_prefactor_per_second_at_250_C": 11.0}, "other_reactions": [{"equation": "SiMe₂(NMe₂)₂ → SiMe₂(NMe₂)* + NMe₂*", "doubts": ["Some of these results are doubtful; see the notes after them."], "r²SCAN+rVV10": {"reaction_energy_eV": -0.83}, "notes_on_the_results": {"doubts": ["At 250 °C its product mostly falls back.", "Its reaction energy is that of a lower form of the product, to which no way was calculated."]}}]}}, "inhibitor_layers": {"Cu(111)": {"form": "a layer of SiC₆H₁₇N₂ from SiMe₂(NMe₂)₂, held by C–Cu bonds (SiMe₂(NMe₂)₂ → SiC₆H₁₇N₂* + ½ H₂)", "molecules_in_the_cell": 3, "molecules_per_nm2": 2.0, "height_Å": 6.1, "bonds_to_the_face": {"C–Cu": {"for_each_molecule": 1.7, "mean_Å": 2.16}, "N–Cu": {"for_each_molecule": 0.7, "mean_Å": 2.19}}, "share_of_the_face_hidden_from_above": 0.95, "widest_opening_from_above_Å": 1.1, "widest_opening_with_one_missing_Å": 5.5, "energy_of_adding_the_first_eV": {"r²SCAN+rVV10": -0.42, "rev-vdW-DF2": 0.03, "optB88-vdW": -0.05, "spread": "0.45 eV (107%)"}, "notes_on_the_results": {"doubts": ["By r²SCAN+rVV10 this form wouldn't be taken up in 100 s at 100 Pa and then stay for a second, between 100 and 300 °C, so the layer may not form.", "At 200 °C, with the inhibitor at 100 Pa and what it gives off at 0.1 Pa, this layer's free energy is about 1.4 eV a cell above that of the clean face, by r²SCAN+rVV10 and a lone molecule's thermal terms. So it would fill only with more of the inhibitor, or less of that gas."]}}, "HfO₂": {"form": "a layer of SiC₄H₁₂N from SiMe₂(NMe₂)₂, held by Si–O bonds, in place of some of the face's H (SiMe₂(NMe₂)₂ + H* → SiC₄H₁₂N* + C₂H₇N)", "molecules_in_the_cell": 2, "molecules_per_nm2": 1.7, "height_Å": 3.8, "bonds_to_the_face": {"Si–O": {"for_each_molecule": 1.0, "mean_Å": 1.63}}, "hydrogen_bonds": {"the face's O–H to its N": {"for_each_molecule": 1.0, "mean_Å": 1.73}}, "share_of_the_face_hidden_from_above": 0.65, "widest_opening_from_above_Å": 3.9, "widest_opening_with_one_missing_Å": 8.4, "face's_protons_left_in_the_cell": {"O–H": 6}, "energy_of_adding_the_first_eV": {"r²SCAN+rVV10": -1.39, "rev-vdW-DF2": -1.26, "optB88-vdW": -1.4, "HSE06-D3(BJ)": -1.47, "ωB97M-V": -1.35, "spread": "0.21 eV (15%)"}, "loss_by_heat": {"equation": "C₄H₁₂NOSi* + H* → C₄H₁₃NOSi", "note": "In r²SCAN+rVV10 its top is crossed far faster than this, and the rate is set by the escape of what leaves.", "reaction_energy_with_the_by_product_adsorbed_eV": {"r²SCAN+rVV10": 0.96, "rev-vdW-DF2": 1.02, "optB88-vdW": 0.99, "HSE06-D3(BJ)": 0.99, "ωB97M-V": 0.86, "spread": "0.16 eV (17%)"}, "reaction_energy_with_the_by_product_in_the_gas_eV": {"r²SCAN+rVV10": 2.64, "rev-vdW-DF2": 2.44, "optB88-vdW": 2.71, "HSE06-D3(BJ)": 2.67, "ωB97M-V": 2.68, "spread": "0.27 eV (10%)"}, "vibrations": "calculated", "log10_rate_per_molecule_per_second": {"r²SCAN+rVV10": [-11.4, -5.6, -1.7], "rev-vdW-DF2": [-9.0, -3.6, 0.0], "optB88-vdW": [-12.2, -6.2, -2.2], "HSE06-D3(BJ)": [-11.7, -5.9, -1.9], "ωB97M-V": [-11.9, -6.0, -2.0], "spread": [3.2, 2.6, 2.2]}}, "loss_by_H₂O": {"equation": "C₄H₁₂NOSi* + H₂O → C₄H₁₃NOSi + OH*", "note": "In r²SCAN+rVV10 its top is crossed far faster than this, and the rate is set by the escape of what leaves.", "reaction_energy_with_the_by_product_adsorbed_eV": {"r²SCAN+rVV10": -0.1, "rev-vdW-DF2": -0.01, "optB88-vdW": -0.12, "HSE06-D3(BJ)": -0.01, "ωB97M-V": -0.11, "spread": "0.11 eV (110%)"}, "reaction_energy_with_the_by_product_in_the_gas_eV": {"r²SCAN+rVV10": 0.99, "rev-vdW-DF2": 0.94, "optB88-vdW": 1.13, "HSE06-D3(BJ)": 1.14, "ωB97M-V": 1.01, "spread": "0.20 eV (20%)"}, "vibrations": "calculated", "log10_rate_per_molecule_per_second": {"r²SCAN+rVV10": [-3.0, -0.9, 0.6], "rev-vdW-DF2": [-2.5, -0.4, 0.9], "optB88-vdW": [-4.8, -2.3, -0.6], "HSE06-D3(BJ)": [-4.9, -2.4, -0.7], "ωB97M-V": [-3.3, -1.1, 0.4], "spread": [2.4, 2.0, 1.6]}}}}, "precursor_on_a_full_layer": {"Cu(111)": "It wasn't calculated, since this layer isn't shown to stay at any of these temperatures, by any of the methods.", "HfO₂": {"cell": "1.19 nm², with 139 atoms in the slab and its layer, 1×1 k-points and a cutoff of 540 eV", "doubts": ["Some of these results are doubtful; see the notes after them."], "not_searched": ["The clean face's reaction Hf(OiPr)₄ → Hf(OiPr)₃* + OiPr* wasn't searched here."], "whole_molecule": {"held_by": "no bond or hydrogen bond, going by distances", "shortest_distances_Å": {"its Hf to an inhibitor's H": 3.14}, "height_of_its_Hf_above_the_undisturbed_layer's_highest_heavy_atom_Å": 1.0, "bader_charge_of_the_bound_molecule_e": -0.01, "binding_energy_eV": {"r²SCAN+rVV10": -1.01, "rev-vdW-DF2": -0.88, "optB88-vdW": -1.4, "HSE06-D3(BJ)": -1.15, "ωB97M-V": -1.14, "spread": "0.52 eV (51%)"}, "vibrations": "estimated", "desorption": {"log10_prefactor_per_second_at_250_C": 19.9, "log10_rate_constant_per_second": {"r²SCAN+rVV10": [9.2, 11.3, 12.6], "rev-vdW-DF2": [10.7, 12.5, "at once"], "optB88-vdW": [4.5, 7.4, 9.4], "HSE06-D3(BJ)": [7.5, 9.9, 11.5], "ωB97M-V": [7.6, 10.0, 11.5], "spread": [6.2, 5.1, null]}}}, "other_reactions": [{"equation": "O–[C₄H₁₂NSi]* + Hf(OiPr)₄ → O–Hf(OiPr)₃* + [C₄H₁₂NSi]OiPr, where the inhibitor's group is in square brackets", "r²SCAN+rVV10": {"reaction_energy_with_the_by_product_in_the_gas_eV": -0.25}}], "notes_on_the_results": {"doubts": ["The bound precursor comes within 2.9 Å of its periodic image, so its energy includes that contact."]}}}, "precursor_on_a_layer_with_one_molecule_missing": {"Cu(111)": "It wasn't calculated, since this layer isn't shown to stay at any of these temperatures, by any of the methods.", "HfO₂": {"cell": "1.19 nm², with 122 atoms in the slab and its layer, 1×1 k-points and a cutoff of 540 eV", "doubts": ["Some of these results are doubtful; see the notes after them."], "not_searched": ["The clean face's reaction Hf(OiPr)₄ → Hf(OiPr)₃* + OiPr* wasn't searched here."], "whole_molecule": {"held_by": "bonding of its Hf to the face's O and hydrogen bonding of its O to the face's H", "shortest_distances_Å": {"its O to the face's H": 1.72, "its Hf to the face's O": 2.29}, "height_of_its_Hf_above_the_undisturbed_layer's_highest_heavy_atom_Å": -2.1, "bader_charge_of_the_bound_molecule_e": 0.01, "binding_energy_eV": {"r²SCAN+rVV10": -1.83, "rev-vdW-DF2": -1.49, "optB88-vdW": -2.12, "HSE06-D3(BJ)": -1.98, "ωB97M-V": -1.9, "spread": "0.63 eV (34%)"}, "vibrations": "estimated", "desorption": {"log10_prefactor_per_second_at_250_C": 22.6, "log10_rate_constant_per_second": {"r²SCAN+rVV10": [2.2, 6.1, 8.7], "rev-vdW-DF2": [6.2, 9.4, 11.5], "optB88-vdW": [-1.2, 3.3, 6.4], "HSE06-D3(BJ)": [0.5, 4.7, 7.6], "ωB97M-V": [1.4, 5.5, 8.2], "spread": [7.4, 6.1, 5.1]}}}, "fastest_reaction_by_r²SCAN+rVV10_at_250_C": {"equation": "O–H* + Hf(OiPr)₄ → O–Hf(OiPr)₃* + iPrOH", "doubts": ["Some of these results are doubtful; see the notes after them."], "sort": "exchange of its OiPr with the face's O–H", "lengths_at_its_top_Å": {"O–H, parting": 1.25, "H–O, forming": 1.18, "Hf–O, forming": 2.18}, "reaction_energy_with_the_by_product_in_the_gas_eV": {"r²SCAN+rVV10": -1.37, "rev-vdW-DF2": -1.1, "optB88-vdW": -1.57, "HSE06-D3(BJ)": -1.61, "ωB97M-V": -1.44, "spread": "0.51 eV (37%)"}, "desorption_barrier_of_the_by_product_eV": {"r²SCAN+rVV10": 0.79, "rev-vdW-DF2": 0.63, "optB88-vdW": 0.84, "HSE06-D3(BJ)": 0.69, "ωB97M-V": 0.9, "spread": "0.27 eV (34%)"}, "vibrations": "estimated", "log10_prefactor_per_second_at_250_C": 12.5, "notes_on_the_results": {"doubts": ["Other bonds changed too, or an inhibitor was pushed up, and the energies include that."]}}, "other_reactions": [{"equation": "O–[C₄H₁₂NSi]* + Hf(OiPr)₄ → O–Hf(OiPr)₃* + [C₄H₁₂NSi]OiPr, where the inhibitor's group is in square brackets", "doubts": ["Some of these results are doubtful; see the notes after them."], "r²SCAN+rVV10": {"reaction_energy_with_the_by_product_in_the_gas_eV": -0.21}, "notes_on_the_results": {"doubts": ["Other bonds changed too, or an inhibitor was pushed up, and the energies include that."]}}], "notes_on_the_results": {"doubts": ["The bound precursor comes within 2.4 Å of its periodic image, so its energy includes that contact.", "Other bonds changed too, or an inhibitor was pushed up, and the energies include that."]}}}, "comparison": {"about": "These are calculated steps on ideal slabs, and no forecast of whether or where a film grows, even where the methods agree. A rule that we built on such steps called 22 of 50 published cases of selective deposition rightly (44%), where always saying “no selectivity” gets 25. What follows comes from the same states as the rates above. The precursor's uptake is how often an empty site gains it for at least a second. Where the bound molecule stays that long, every collision is assumed to count, less any that a calculated saddle before that state turns back. Otherwise it's the collisions times the chance of its likeliest reaction that leaves its central atom there. It has a range where a product can fall back or carry that atom off, or where the whole molecule, if it ignored its neighbours, would fill most sites but leaves within a second, as the further step that uses that state up takes a second or no time. Where r²SCAN+rVV10 has a by-product leave within that second, its calculated exit is the further step, and gives no range. By our own criterion the inhibitor stays where a lone molecule takes the layer's form within 100 s at 100 Pa, and then can't return to the gas within a second. A form that loses an H to a metal, or an acidic one to a bare metallic nitride's N or a metal's adsorbed O (whose hop to the metal is assumed), stays instead unless it's over 0.2 eV uphill in free energy, with that H adsorbed or gone as H₂ at 0.1 Pa, and always where we lack the H's energy. The layer is then taken to be complete, unless heat removes one of its molecules, or takes one over the top of a scission on a metal (other than a β hydrogen's), within a second, which may only thin it, and the precursor then has no rate. Nor has it where a form that wouldn't last crosses such a top, or loses one of two fragments other than H, sooner than it returns to the gas. Otherwise, where no form stays the surface is taken to be clean, though a few molecules may still break there, and where only another form does, whose layer wasn't calculated, the precursor has no rate. A layer is full by our own cut-off on what a further molecule gains, and a missing molecule's site is as it was before the inhibitor came. Further bonds, cross-links and reactions of a molecule's leftover ligands are left out, and only a few sorts of loss were searched. A form that has given off a by-product is assumed not to return, though on a hydroxylated oxide it might, by taking a neighbouring OH's proton.", "the_inhibitor's_fate": {"Cu(111)": {"r²SCAN+rVV10": ["has no known fate (its layer's energies and a lone molecule's disagree)", "doesn't stay", "doesn't stay"], "rev-vdW-DF2": ["doesn't stay", "doesn't stay", "doesn't stay"], "optB88-vdW": ["doesn't stay", "doesn't stay", "doesn't stay"]}, "HfO₂": {"r²SCAN+rVV10": ["stays", "stays", "stays"], "rev-vdW-DF2": ["stays", "stays", "stays"], "optB88-vdW": ["stays", "stays", "stays"], "HSE06-D3(BJ)": ["stays", "stays", "stays"], "ωB97M-V": ["stays", "stays", "stays"]}}, "log10_of_the_precursor's_uptake_on_Cu(111)_over_that_on_HfO₂": {"without the inhibitor": {"r²SCAN+rVV10": [0.0, 0.0, 0.0], "rev-vdW-DF2": ["-1.2 to 0.0", "-2.4 to -0.7", "-3.1 to -1.7"], "optB88-vdW": [0.0, -0.1, -0.8], "spread": [1.2, 2.4, 3.1]}}, "at_250_C": {"the inhibitor": "By r²SCAN+rVV10, on Cu(111) the inhibitor doesn't stay, and on HfO₂ it stays. On HfO₂ H₂O removes a better-held molecule of the layer in about 10^1 s (C₄H₁₂NOSi* + H₂O → C₄H₁₃NOSi + OH*, +1.0 eV). What that leaves can differ from the calculated gap. On HfO₂ one more molecule would still lower the free energy, by about 0.7 eV, so a real layer may be denser, and may block better. On HfO₂ each of its molecules keeps a reactive group on its Si, whose further reactions are left out. The film's own surface is like HfO₂, so in this model further doses of the inhibitor would fare on the film as they do there.", "without the inhibitor": "By r²SCAN+rVV10, on Cu(111) the precursor is taken up by reacting (Hf(OiPr)₄ → C₁₂H₂₇HfO₄* + H*, by C–H scission), at about 10^4 s⁻¹. On Cu(111) that holds only if the H that it loses doesn't return, which is unlikely unless it reacts further, as the step is uphill in free energy even with that H gone as H₂. On HfO₂ the precursor binds by 3.5 eV and stays, and is assumed to be taken up at every collision, which is an upper limit, as any barrier on its way in is left out. Its calculated uptake is within tenfold on the two by r²SCAN+rVV10 and optB88-vdW, but left undecided between the two by rev-vdW-DF2. It's over 1 s⁻¹ on both by all 3 methods."}}, "run_times": {"about": "Measured hours of all the calculations that this pair draws on, most of which other records share. A card is a GPU.", "programs": ["dft", "dft", "PET-MAD-S 1.6.0", "dft-python", "simple-dftd3 1.7"], "r²SCAN+rVV10": {"core_hours": 3759.74}, "rev-vdW-DF2": {"core_hours": 160.1}, "optB88-vdW": {"core_hours": 181.57}, "HSE06-D3(BJ)": {"core_hours": 280.59, "card_hours": 0.31}, "ωB97M-V": {"core_hours": 1572.67, "card_hours": 0.48}, "searches, and other runs": {"core_hours": 1338.92, "card_hours": 0.3}}}